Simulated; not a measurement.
{"formula": "RbHf2Cl9", "space_group": "P2/c", "property": "relaxed structure and formation energy", "method": {"name": "r²SCAN+rVV10", "program": "dft"}, "notes": ["The values with spin–orbit coupling rest on a further run, with no atom moved. All the others leave it out.", "The hull is built from a list of measured and predicted phases of these elements, in the same method. Most of those were relaxed by a learned potential and then loosely by DFT, which in a few left the potential's cell as it was.", "In our tests the cohesive energies of 22 transition metals missed by 0.4 eV per atom on average, and a compound carries its elements' errors in proportion.", "A label such as Cl1 counts that element's sites, in the structure's order.", "The formation energy is relative to bcc Rb, hcp Hf and Cl₂ molecules.", "Our list of phases has no other structure of this formula, so none was compared.", "The gap of a halide in r²SCAN+rVV10 is typically 25 to 35% too narrow, by our tests."], "values": {"formation_energy_eV_per_atom": -2.241, "energy_above_hull_meV_per_atom": 0, "cohesive_energy_eV_per_atom": 4.41, "band_gap_eV": 4.27, "gap_is_direct": false, "least_direct_gap_eV": 4.37, "density_g_per_cm3": 3.84, "volume_Å3_per_atom": 27.46, "magnetic_order": "none", "formation_energy_with_spin_orbit_eV_per_atom": -2.239, "band_gap_with_spin_orbit_eV": 4.24, "least_direct_gap_with_spin_orbit_eV": 4.33, "dimensions_of_bonding": 3, "is_polar": false, "nearest_neighbours_Å": {"Hf–Cl": 2.34, "Rb–Cl": 3.46}, "neighbours": {"Rb": "12 Cl at 3.46 to 3.77 Å [RbCl₁₂ anticuboctahedron]", "Hf": "6 Cl at 2.34 to 2.61 Å [HfCl₆ octahedron, uneven bonds, angles 78 to 99°]", "Cl1": "2 Hf at 2.56 Å (87° apart)", "Cl2 and Cl3": "1 Hf at 2.36 Å and 2 Rb at 3.55 to 3.65 Å", "Cl4": "1 Hf at 2.34 Å and 1 Rb at 3.46 Å", "Cl5": "2 Hf at 2.57 and 2.61 Å (86° apart) and 1 Rb at 3.77 Å"}, "shortest_distances_of_other_pairs_Å": {"Hf–Hf": 3.52}, "lowest_mixture_of_other_formulas": [{"formula": "HfCl4", "space_group": "P2/c", "share_of_atoms": 0.625, "formation_energy_eV_per_atom": -2.168, "structure_is_from": "the Materials Project"}, {"formula": "Rb2HfCl6", "space_group": "Fm-3m", "share_of_atoms": 0.375, "formation_energy_eV_per_atom": -2.362, "structure_is_by_analogy": true}], "energy_above_that_mixture_meV_per_atom": 0}, "structure": {"cell": {"a": 9.353, "b": 6.236, "c": 12.209, "beta": 112.25}, "sites": [["Rb", "2e", 0, 0.0959, 0.25], ["Hf", "4g", 0.3215, 0.2469, 0.6293], ["Cl", "2f", 0.5, 0.4542, 0.25], ["Cl", "4g", 0.1056, 0.3986, 0.6559], ["Cl", "4g", 0.2008, 0.0842, 0.0548], ["Cl", "4g", 0.2917, 0.4026, 0.448], ["Cl", "4g", 0.4124, 0.0912, 0.843]], "relaxed_in": "r²SCAN+rVV10", "before_relaxation": {"source": "a guess, made by putting other elements into another crystal's structure, and relaxing or resizing it with learned potentials", "space_group": "P2/c", "cell": {"a": 9.729, "b": 6.589, "c": 12.459, "beta": 113.68}, "sites": [["Rb", "2e", 0, 0.0902, 0.25], ["Hf", "4g", 0.3185, 0.224, 0.6353], ["Cl", "2f", 0.5, 0.4918, 0.25], ["Cl", "4g", 0.1188, 0.3668, 0.6717], ["Cl", "4g", 0.1984, 0.0917, 0.0672], ["Cl", "4g", 0.2701, 0.3731, 0.4521], ["Cl", "4g", 0.4264, 0.0796, 0.8479]]}}, "notes_on_the_results": {"notes": ["DFT reaches this structure both by itself and after a learned potential has taken the relaxation's first steps. No distortion of lower symmetry was looked for, except any that an order of spins or orbitals brings, so the crystal may be unstable against one.", "Through its 6 Cl, Hf shares a face with 1 Hf. That count leaves out Rb.", "No moments survive from a start with parallel spins.", "The band gap is indirect, from a point near k = (0, 0.4, 0) to the zone-boundary point k = (0.5, 0, 0). The least direct gap lies at a point near k = (0.4, 0.3, 0.05). Here k is in the reciprocal axes of the conventional cell."], "on_the_method": {"known_error": "On compounds with a large volume per atom in our tests, it missed measured formation enthalpies by 0.06 eV per atom and volumes by 1.7% on average. Its competing phases and elements may have used any of our builds. Put on one zero, their energies agreed within 0.13 meV per atom in nine of ten, but about one magnetic run in fifty ended in another state."}}, "run_times": {"relaxation_and_ground_state": ["The learned potential PET-MAD, first guess at the structure, which DFT may not use (24 atoms): 18 s on 4 vCPUs (AMD EPYC).", "r²SCAN+rVV10 single point, 3 runs (24 atoms): from 11 s (60 k-points) to 22 s (12 k-points, spin-polarised) on 16 vCPUs (Intel Xeon), summing to 52 s.", "r²SCAN+rVV10 single point (24 atoms, 12 k-points): 28 s on 4 vCPUs (Intel Xeon).", "r²SCAN+rVV10 relaxation, 2 runs (24 atoms, 12 k-points): 14 s (7 steps) and 14 s (6 steps) on 16 vCPUs (Intel Xeon).", "r²SCAN+rVV10 single point with band energies, 4 runs (24 atoms, 18 k-points): from 13 s (bands at 23 k-points) to 39 s (bands at 54 k-points) on 16 vCPUs (Intel Xeon), summing to 1.9 min.", "r²SCAN+rVV10+SOC single point with band energies (24 atoms, 12 k-points, bands at 16 k-points): 66 s on 16 vCPUs (Intel Xeon).", "Together these used 72 vCPU-minutes."]}}